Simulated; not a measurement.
{"formula": "Ta2VFe3", "space_group": "P6_3/mmc", "property": "relaxed structure and formation energy", "method": {"name": "r²SCAN", "program": "dft", "known_error": "On magnetic metals in our tests, it missed measured formation enthalpies by 0.08 eV per atom and volumes by 2% on average. Its competing phases and elements may have used any of our builds. Put on one zero, their energies agreed within 0.13 meV per atom in nine of ten, but about one magnetic run in fifty ended in another state."}, "notes": ["A learned potential took the relaxation's first steps, and DFT finished it. No distortion of lower symmetry was looked for, except any that an order of spins or orbitals brings, so the crystal may be unstable against one.", "The values with spin–orbit coupling rest on a further run, with no atom moved and the spins started along c. All the others leave it out.", "The hull is built from a list of measured and predicted phases of these elements, in the same method. Most of those were relaxed by a learned potential and then loosely by DFT, which in a few left the potential's cell as it was.", "In our tests the cohesive energies of 22 transition metals missed by 0.4 eV per atom on average, and a compound carries its elements' errors in proportion.", "The states at the Fermi level are averaged over about 0.1 eV.", "The formation energy is relative to bcc Ta, bcc V and ferromagnetic bcc Fe.", "r²SCAN puts the magnetic metals Cr, Fe and Co too low in energy beside many of their compounds, so one that has been made can seem unstable, most of all where that element is among its competing phases. In our tests, the formation energies of CoSb, Co₂P, Zr₂Co, HfCo₂, FeGe, FeSi and Cr₃Si lay about 0.1 to 0.2 eV per atom above measured ones, but those of Pt's alloys with Cr or Fe (CrPt₃, FePt, FePt₃ and Fe₃Pt) lay about as far below.", "r²SCAN can give a metal moments that are too large, or that the real one lacks, and can choose the wrong order."], "values": {"formation_energy_eV_per_atom": -0.139, "energy_above_hull_meV_per_atom": 0, "cohesive_energy_eV_per_atom": 5.9, "band_gap_eV": 0.0, "states_at_fermi_level_per_eV_per_atom": 0.57, "unenhanced_sommerfeld_coefficient_mJ_per_K2_per_mol_of_atoms": 1.35, "density_g_per_cm3": 11.7, "volume_Å3_per_atom": 13.73, "magnetic_order": "antiferromagnetic", "kind_of_order_is_decided_in_this_method": true, "net_moment_μB_per_formula_unit": 0.0, "formation_energy_with_spin_orbit_eV_per_atom": -0.142, "band_gap_with_spin_orbit_eV": 0.0, "states_at_fermi_level_with_spin_orbit_per_eV_per_atom": 0.59, "dimensions_of_bonding": 3, "is_polar": false, "nearest_neighbours_Å": {"Fe–Fe": 2.4, "V–Fe": 2.46, "Ta–V": 2.86}, "neighbours": {"Ta": "3 V at 2.86 Å, 9 Fe at 2.86 Å and 4 Ta (3 at 2.98 and 1 at 3.01 Å)", "V": "6 Fe at 2.46 Å and 6 Ta at 2.86 Å [icosahedron]", "Fe": "4 Fe (2 at 2.40 and 2 at 2.48 Å), 2 V at 2.46 Å and 6 Ta at 2.86 Å [icosahedron]"}, "lowest_mixture_of_other_formulas": [{"formula": "Ta6Fe7", "space_group": "R-3m", "share_of_atoms": 0.591, "formation_energy_eV_per_atom": -0.094, "structure_is_from": "the Materials Project"}, {"formula": "VFe2", "space_group": "I4/mmm", "share_of_atoms": 0.227, "formation_energy_eV_per_atom": -0.127, "structure_is_by_analogy": true}, {"formula": "Ta2V3Fe", "space_group": "R-3m", "share_of_atoms": 0.182, "formation_energy_eV_per_atom": -0.148, "structure_is_by_analogy": true}], "energy_above_that_mixture_meV_per_atom": -27}, "structure": {"cell": {"a": 4.871, "c": 8.02}, "sites": [["Ta", "4f", "1/3", "2/3", 0.0622], ["V", "2a", 0, 0, 0], ["Fe", "6h", 0.8306, 0.6612, 0.25]], "relaxed_in": "r²SCAN", "before_relaxation": {"source": "a guess, made by putting other elements into another crystal's structure, and relaxing or resizing it with learned potentials", "space_group": "P6_3/mmc", "cell": {"a": 4.9, "c": 7.941}, "sites": [["Ta", "4f", "1/3", "2/3", 0.0606], ["V", "2a", 0, 0, 0], ["Fe", "6h", 0.8292, 0.6584, 0.25]]}}, "notes_on_the_results": {"notes": ["Another structure of this formula, one from Alexandria in space group R-3m, lies 8 meV per atom above the crystal.", "The relaxed crystal is itself among the listed phases, one built by analogy with a form of Ta₂MnFe₃."]}, "run_times": {"relaxation_and_ground_state": ["The learned potential PET-OMat, first guess at the structure, which DFT may not use (12 atoms): 10 s on 4 vCPUs (AMD EPYC).", "r²SCAN single point, 4 runs (12 atoms, spin-polarised): from 16 s (75 k-points) to 63 s (240 k-points, light settings) on 4 vCPUs, summing to 2.6 min.", "r²SCAN single point (12 atoms, 245 k-points, spin-polarised, light settings): 5.2 min on 16 vCPUs (Intel Xeon).", "r²SCAN relaxation, 3 runs (12 atoms, 320 k-points, spin-polarised): from 23 s (6 steps) to 82 s (10 steps) on 16 vCPUs (Intel Xeon), summing to 2.2 min.", "r²SCAN single point, 11 runs (12 atoms, light settings): from 6 s (245 k-points) to 2.0 min (245 k-points, spin-polarised) on 4 vCPUs, summing to 7.8 min.", "r²SCAN single point, 10 runs (spin-polarised): from 10 s (12 atoms, 700 k-points) to 3.3 min (24 atoms, 160 k-points, light settings) on 16 vCPUs, summing to 7.6 min.", "r²SCAN single point with band energies (12 atoms, 600 k-points, bands at 128 k-points, spin-polarised): 38 s on 16 vCPUs (Intel Xeon).", "r²SCAN single point with density of states (12 atoms, 144 k-points, 1,152-point k-mesh for the density of states, spin-polarised): 13 s on 16 vCPUs (AMD EPYC).", "r²SCAN+SOC single point with density of states (12 atoms, 144 k-points, 1,152-point k-mesh for the density of states): 56 s on 16 vCPUs (Intel Xeon).", "Together these used 5.2 vCPU-hours."]}}